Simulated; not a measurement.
{"formula": "Ca4PNSe", "space_group": "Cmcm", "property": "orbital make-up of the electronic states", "method": {"name": "r²SCAN, with Löwdin's projections of the states", "program": "our DFT code", "known_error": "In our tests on 61 crystals, our DFT code and VASP agreed within 0.05 eV on a centre and 1 point on a share nine times in ten, but another choice of orbitals often changes a share by 10 to 60% of itself, and typically moves a centre by 0.1 eV, or by 0.3 for an early metal's d and 0.7 for a metal's p."}, "notes": ["Our DFT code projects the states on free atoms' orbitals, made orthogonal by Löwdin's method, and our own script averages over energy, so counts and shares are approximate.", "A shell's centre is the mean energy of the middle 80% of its filled states, over all its element's atoms, and its marks are the means around their 10% and 90% points. Its count includes its share of the bonds, so a formally empty shell has one too.", "What a shell has below the lowest energy that is counted, as in the 2s bands of N, O and F, is left out, so its count can be short.", "Energies are from the valence-band top, and states are counted down to −12 eV. A shell may have gaps between its marks, so its centre is a mean and needn't be a level. Weight in a distant band can pull a mark far out, and the centre too.", "The shares of the highest filled and the lowest empty state are means over any states that are degenerate with them. Those within 0.3 eV can differ, since a flatter band nearby can outweigh that state.", "The rest of the states lies in shells that aren't named, such as most elements' outer s, or in no orbital, as between the atoms. Most metals' empty p shells aren't projected on, so their neighbours' counts and shares take in part of that weight.", "The empty d shell of Ca is projected on for the shares, and not for the counts.", "The d shell of Ca is wide enough to take in part of the neighbours' states, so its weight in the filled states can be too high.", "These states are calculated without spin–orbit coupling, which would split Se 4p.", "The remaining notes are on the crystal's structure and ground state.", "The gap in r²SCAN is typically 20 to 30% too narrow, by our tests."], "values": {"filled_shells": {"P 3p": {"electrons_per_atom": 5.0, "centre_eV": -1.41, "lower_mark_eV": -2.3, "upper_mark_eV": -0.8}, "N 2p": {"electrons_per_atom": 4.9, "centre_eV": -1.48, "lower_mark_eV": -2.4, "upper_mark_eV": -0.7}, "Se 4p": {"electrons_per_atom": 5.4, "centre_eV": -3.36, "lower_mark_eV": -3.8, "upper_mark_eV": -2.2}}, "shares_within_0.3_eV_of_the_valence_band_top_percent": {"N 2p": 61, "P 3p": 22, "Ca 3d": 9, "Se 4p": 4, "the rest": 4}, "shares_within_0.3_eV_of_the_conduction_band_bottom_percent": {"Ca 3d": 87, "P 3p": 2, "Se 4p": 1, "the rest": 10}, "shares_of_the_highest_filled_state_percent": {"N 2p": 62, "P 3p": 27, "Se 4p": 5, "Ca 3d": 3, "the rest": 4}, "shares_of_the_lowest_empty_state_percent": {"Ca 3d": 90, "the rest": 10}}, "structure": {"cell": {"a": 6.533, "b": 14.912, "c": 6.539}, "sites": [["Ca", "4c", 0, 0.0811, 0.25], ["Ca", "4c", 0, 0.4107, 0.25], ["Ca", "8d", 0.25, 0.25, 0], ["P", "4c", 0, 0.8876, 0.25], ["N", "4c", 0, 0.2516, 0.25], ["Se", "4c", 0, 0.6082, 0.25]], "relaxed_in": "r²SCAN", "starting_structure": "a calculated one from the Alexandria database"}, "ground_state": {"method": "r²SCAN", "program": "our DFT code", "energy_above_hull_meV_per_atom": 35, "magnetic_order": "none"}, "run_times": {"this_property": ["Our DFT code, r²SCAN single point with density of states, 2 runs (14 atoms, 100 k-points, 900-point k-mesh for the density of states): 25 to 30 s each on 16 vCPUs (AMD EPYC).", "Of these, the runs added for the analysis of the shells (methods run: r²SCAN) used 8.0 vCPU-minutes.", "Of these, the runs added for the analysis of the band edges (methods run: r²SCAN) used 6.7 vCPU-minutes.", "A calculation may also rest on runs that weren't added for it."]}}